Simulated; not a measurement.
{"formula": "Cs3Cr2Cl9", "space_group": "P6_3/mmc", "property": "a calculation that gave no result", "of": {"calculation": "magnetocrystalline anisotropy", "settings": {"functional": "r2SCAN", "self-consistent": false}}, "method": {"name": "magnetocrystalline anisotropy, for the crystal as relaxed in r²SCAN+U+rVV10 (U = 1 eV on Cr)", "program": "dft"}, "notes": ["The remaining notes are on the crystal's structure and ground state.", "In our tests on five chlorides and bromides, the gap in r²SCAN with a U was up to 1.5 eV too narrow.", "r²SCAN+U+rVV10 can choose the wrong magnetic order, or give one to a crystal that really has none."], "structure": {"cell": {"a": 7.155, "c": 17.73}, "sites": [["Cs", "2b", 0, 0, 0.25], ["Cs", "4f", "1/3", "2/3", 0.0771], ["Cr", "4f", "1/3", "2/3", 0.661], ["Cl", "6h", 0.5159, 0.0318, 0.25], ["Cl", "12k", 0.1776, 0.3552, 0.5914]], "relaxed_in": "r²SCAN+U+rVV10 (U = 1 eV on Cr)", "starting_structure": "a measured one from the Crystallography Open Database"}, "ground_state": {"method": "r²SCAN+U+rVV10", "program": "dft", "energy_above_hull_meV_per_atom": 0, "magnetic_order": "antiferromagnetic"}, "notes_on_the_results": {"notes": ["The anisotropy is not settled, since the spins' response to spin–orbit coupling comes out unstable. An unstable response may be the method's fault, or the calculated collinear order may be no minimum."]}, "run_times": {"this_calculation": ["r²SCAN single point with force-theorem magnetic anisotropy, stopped by an error, 3 runs (56 atoms, 8 k-points, spin-polarised): 5.9 to 8.1 min each on 16 vCPUs (AMD EPYC), summing to 20 min."]}}